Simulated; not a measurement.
{"formula": "SrNbF7", "space_group": "P2_1/m", "property": "vacancy", "of": {"defect": "F vacancy", "site": ["F", "2e", 0.1667, 0.25, 0.9546], "charge": 0}, "method": {"name": "r²SCAN supercell, relaxed in a fixed cell", "program": "dft", "known_error": "In 25 pure metals the vacancy's energy was 0.3 eV from the measured one on average and up to 1.1 eV off, and five vacancies other than O's in compounds with a gap were 0.2 to 1.1 eV too low; no alloy or metallic compound was checked, and of magnetic compounds only two oxides, whose O vacancies were 0.3 and 0.9 eV too high."}, "notes": ["It is in a supercell of 108 atoms that repeats every 11.2 Å.", "In the compound the chemical potential of F is at most its element's, and wherever it is lower, the vacancy costs less by as much.", "Only the neutral defect was calculated, though in a crystal with a gap a charged one may cost less.", "An element's sites are numbered in the order in which the structure lists them.", "The remaining notes are on the crystal's structure and ground state.", "The gap of a halide in r²SCAN is typically 25 to 35% too narrow, by our tests."], "values": {"formation_energy_with_its_atom_put_in_its_element_eV": 4.66, "the_same_with_no_atom_moved_eV": 5.37, "element_as": "F₂ molecules", "change_of_net_moment_muB": 1.0}, "structure": {"cell": {"a": 4.872, "b": 7.216, "c": 6.716, "beta": 94.32}, "sites": [["Sr", "2e", 0.0312, 0.25, 0.3193], ["Nb", "2e", 0.4642, 0.25, 0.783], ["F", "2e", 0.1667, 0.25, 0.9546], ["F", "2e", 0.5812, 0.25, 0.5055], ["F", "2e", 0.6491, 0.25, 0.0525], ["F", "4f", 0.1908, 0.0756, 0.6418], ["F", "4f", 0.325, 0.5267, 0.2153]], "relaxed_in": "r²SCAN", "starting_structure": "a calculated one from the Open Quantum Materials Database"}, "ground_state": {"method": "r²SCAN", "program": "dft", "energy_above_hull_meV_per_atom": 0, "magnetic_order": "none"}, "notes_on_the_results": {"notes": ["Of the sites that DFT relaxed, the cheapest is F1.", "Relaxing moves the nearest atom, Nb, by 0.23 Å outwards.", "The crystal's gap in r²SCAN is 5.35 eV, and the vacancy leaves 1.0 electrons in it, about 4.6 eV above the valence band.", "A learned potential (PET-OMat) gave DFT its first guesses. It also pushed the atoms around this vacancy to look for other minima, and the lowest that it reached in that way led DFT to the same energy as another starting structure. From the undistorted crystal, DFT reached the same energy. Also relaxed: F5, 0.07 eV higher (its largest move is F's 0.81 Å and its highest filled level lies about 4.7 eV above the valence band); F3, 0.13 eV higher (its largest move is F's 0.49 Å and its highest filled level lies about 5.0 eV above the valence band); F2, 0.39 eV higher (its largest move is F's 0.23 Å and its highest filled level lies about 5.0 eV above the valence band). F4 doesn't count, since on relaxing a neighbour moves into the vacancy."]}, "run_times": {"this_property": ["The learned potential PET-OMat, relaxations of a supercell with a vacancy (107 atoms, 5 defect positions): 4.7 min on 16 vCPUs (Intel Xeon).", "r²SCAN relaxation in a fixed cell, 27 runs (9 k-points): from 51 s (108 atoms, 6 steps) to 4.7 min (107 atoms, spin-polarised, 8 steps) on 16 vCPUs, summing to 70 min.", "r²SCAN single point, 37 runs (107 atoms, spin-polarised): from 50 s to 2.5 min (both of those: 9 k-points) on 16 vCPUs, summing to 62 min.", "r²SCAN single point, 2 runs (18 atoms): 12 s (54 k-points) and 15 s (72 k-points) on 4 vCPUs (Intel Xeon).", "Together these used 36 vCPU-hours.", "Its runs, timed or not, include those on the perfect crystal, but not any shared ones behind its element's energy."]}}